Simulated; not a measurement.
{"molecule": "Hf(NiPr2)(OMe)3", "what": "The cross section and rate for the ionisation of (diisopropylamido)trimethoxohafnium by electrons, with its polarisability, in the gas", "formula": "C9H23HfNO3", "ligands": {"NiPr2": "diisopropylamido", "OMe": "methoxo"}, "about": "Each species is calculated as one molecule in vacuum, in its lowest form found. Molecules are chosen to fill series, and some have never been made.", "series": ["The ions of Hf(OMe)3X, in the gas"], "method": {"structure": "The lowest form found of the neutral, a singlet, from starts that the learned potential OrbMol-v2 proposed. It was relaxed in ωB97X-D3(BJ), in PySCF.", "cross_section": "The binary-encounter-Bethe (BEB) model of Kim and Rudd (Phys. Rev. A 50, 3954), a formula with no fitted constant, on the binding and kinetic energies of Hartree–Fock orbitals from PySCF 2.15.1. Those are in def2-TZVP. The level with the largest share (99%) of the orbital that ωB97X-D3(BJ)'s ion lacks is moved to ωB97M-V's vertical ionisation energy, as is any that lies above that, and the others keep Hartree–Fock's energies, which are often too deep. The rates depend strongly on those levels, so they're rougher than the peak. It's the total over all the ions that a collision gives, but leaves out excitation followed by autoionisation. Orbitals of like energies are listed together. Atoms beyond Ne have that basis uncontracted, and SBKJC core potentials, after Huo and Kim (Chem. Phys. Lett. 319, 576). Ionisation from those cores is left out.", "on_G₀W₀'s_levels": "The same sum, on ωB97X-D3(BJ)'s orbitals in that basis, with their binding energies from PySCF's G₀W₀ (density-fitted, by analytic continuation), and with no level moved. Each estimates a band of the photoelectron spectrum, without spin–orbit coupling, though beyond about 20 eV a real band often breaks up into satellites. Levels that DFT puts deeper than 40 eV only keep DFT's energies, and are marked so. A level's make-up is Löwdin's, in the free atoms' orbitals.", "dipole_and_polarisability": "ωB97M-V without its VV10 term, in PySCF, with all electrons in x2c-TZVPPall and diffuse functions. The polarisability is the electronic part alone, from the dipole in small static fields."}, "checks_against_measurements": ["On 1 measured peak cross section of a transition metal's compound, BEB on Hartree–Fock's levels is off by 0.30 Å² (2.0%), but that is too few to judge. BEB on G₀W₀'s levels is off by 9.7%.", "The rates, and the cross sections away from the peak, aren't checked.", "On 23 measured first photoelectron bands of transition metals' compounds (mostly closed shells), G₀W₀ is off by a mean of 0.25 eV (2.6%) and at most 0.7 eV, which passes the limit of 5% that was set beforehand. Their deeper levels aren't checked.", "On 16 measured polarisabilities (of hydrides, halides, three metallocenes and OsO4), ωB97M-V is off by a mean of 0.31 Å³ (3.6%), which passes the limit of 6% that was set beforehand, as do its trends. It had no case like this one, so this counts as unchecked."], "vertical_ionisation_energy_eV": {"ωB97M-V": 7.41, "PBE0-D3(BJ)": 7.21, "r²SCAN-D4": 7.07, "B2GP-PLYP-D3(BJ)": 7.38}, "Hartree–Fock_orbitals_[binding_eV,kinetic_eV,electrons]": [[8.9, 44.2, 2, "moved to the ionisation energy"], [11.4, 54.1, 2], [11.6, 47.5, 4], [11.6, 51.5, 2], [12.1, 45.3, 4], [12.3, 42.4, 4], [12.7, 33.4, 2], [13.3, 32.6, 4], [13.8, 32.1, 2], [14.4, 27.1, 4], [15.0, 28.7, 4], [15.6, 27.8, 2], [16.1, 30.0, 2], [16.4, 38.3, 10], [16.7, 37.3, 4], [16.9, 44.5, 4], [17.1, 31.2, 2], [17.6, 27.3, 2], [20.5, 34.0, 2], [21.4, 37.2, 2], [24.4, 43.6, 6], [25.2, 34.8, 4], [26.2, 40.9, 2], [28.7, 35.8, 2], [31.9, 43.6, 2], [35.2, 70.7, 6], [44.8, 43.2, 6], [81.1, 33.1, 2], [305.8, 436.0, 18], [421.8, 601.9, 2], [558.5, 794.4, 6]], "BEB_cross_section_Å²": {"8 eV": 0.124, "10 eV": 0.566, "12 eV": 1.09, "15 eV": 3.72, "20 eV": 10.7, "30 eV": 21.8, "50 eV": 31.8, "70 eV": 34.4, "100 eV": 34.1, "200 eV": 27.7, "500 eV": 16.5, "1000 eV": 10.1}, "its_peak": {"eV": 80, "Å²": 34.6}, "BEB_rate_coefficient_for_Maxwellian_electrons_m³_per_s": {"kT = 2 eV": {"value": 8.7e-16, "with_the_methods'_highest_and_lowest_ionisation_energies": [8.7e-16, 1e-15]}, "kT = 3 eV": {"value": 6.1e-15, "with_the_methods'_highest_and_lowest_ionisation_energies": [6.1e-15, 6.6e-15]}, "kT = 5 eV": {"value": 4e-14, "with_the_methods'_highest_and_lowest_ionisation_energies": [4e-14, 4.1e-14]}, "kT = 10 eV": {"value": 2.2e-13, "with_the_methods'_highest_and_lowest_ionisation_energies": [2.2e-13, 2.2e-13]}}, "on_G₀W₀'s_levels": {"G₀W₀_levels_[binding_eV,kinetic_eV,electrons,make-up]": [[7.7, 46.2, 2, "65% N 2p"], [9.9, 57.8, 2, "76% O 2p"], [10.1, 54.2, 4, "68% O 2p"], [10.3, 50.3, 2, "50% O 2p"], [10.8, 45.6, 4, "38% O 2p, 20% H 1s"], [11.0, 48.0, 2, "54% O 2p"], [11.4, 37.5, 2, "62% C 2p, 26% H 1s"], [11.9, 34.1, 2, "69% C 2p, 28% H 1s"], [12.4, 33.4, 4, "54% C 2p, 32% H 1s"], [12.8, 32.7, 2, "51% C 2p, 29% H 1s"], [13.5, 27.8, 4, "59% C 2p, 38% H 1s"], [14.0, 29.7, 4, "62% C 2p, 30% H 1s"], [14.4, 28.5, 2, "64% C 2p, 26% H 1s"], [14.8, 31.4, 2, "58% C 2p, 23% H 1s"], [15.1, 36.1, 12, "46% C 2p, 26% O 2p"], [15.3, 39.7, 2, "39% C 2p, 33% O 2p"], [15.3, 48.1, 4, "47% O 2p, 28% C 2p"], [15.7, 29.0, 2, "62% C 2p, 22% H 1s"], [16.1, 27.5, 2, "59% C 2p, 20% H 1s"], [18.2, 34.1, 2, "39% C 2p, 26% H 1s"], [19.1, 38.4, 2, "33% C 2s, 29% H 1s"], [21.7, 45.6, 6, "35% C 2s, 31% H 1s"], [22.1, 35.7, 4, "48% C 2s, 34% H 1s"], [22.7, 41.7, 2, "36% C 2s, 23% H 1s"], [24.7, 36.7, 2, "60% C 2s, 21% H 1s"], [26.9, 43.9, 2, "38% C 2s, 31% N 2s"], [29.8, 70.9, 6, "63% O 2s"], [40.5, 43.0, 6, "94% Hf 5p", "DFT's"], [72.6, 33.5, 2, "97% Hf 5s", "DFT's"], [279.8, 435.5, 18, "99% C 1s", "DFT's"], [390.8, 601.4, 2, "100% N 1s", "DFT's"], [522.2, 793.8, 6, "100% O 1s", "DFT's"]], "BEB_cross_section_Å²": {"8 eV": 0.0526, "10 eV": 0.454, "12 eV": 1.86, "15 eV": 5.64, "20 eV": 14.5, "30 eV": 27.1, "50 eV": 37.6, "70 eV": 40.1, "100 eV": 39.3, "200 eV": 31.5, "500 eV": 18.6, "1000 eV": 11.3}, "its_peak": {"eV": 76, "Å²": 40.2}, "BEB_rate_coefficient_for_Maxwellian_electrons_m³_per_s": {"kT = 2 eV": 1.1e-15, "kT = 3 eV": 8.4e-15, "kT = 5 eV": 5.3e-14, "kT = 10 eV": 2.7e-13}, "agreement": "Its first level, at 7.71 eV, is 4% above ωB97M-V's vertical ionisation energy. Its peak is 16% above that on Hartree–Fock's levels, and its rate at kT = 3 eV is 38% above theirs."}, "in_ωB97M-V": {"dipole_moment_D": 0.37, "mean_polarisability_Å³": 26.1}, "atoms_in_ωB97X-D3(BJ)_Å": "Hf 0.000 0.000 0.000; C -2.253 -1.998 0.638; C -2.883 -0.617 0.834; C -3.238 -0.394 2.309; N -1.992 0.420 0.315; C -2.631 1.728 0.117; C -2.503 2.181 -1.341; C -2.083 2.790 1.077; H -1.310 -2.093 1.206; H -2.046 -2.192 -0.426; H -2.920 -2.791 1.007; H -3.824 -0.601 0.248; H -3.937 -1.164 2.674; H -3.710 0.589 2.461; H -2.323 -0.429 2.924; H -3.710 1.610 0.330; H -3.023 3.138 -1.514; H -2.930 1.424 -2.017; H -1.442 2.319 -1.608; H -2.193 2.464 2.122; H -1.012 2.960 0.885; H -2.609 3.751 0.954; C 1.587 2.797 -0.794; O 0.825 1.687 -0.435; H 0.950 3.698 -0.857; H 2.066 2.647 -1.778; H 2.379 2.990 -0.049; C 1.164 -1.306 2.825; O 0.778 -0.727 1.620; H 2.017 -1.992 2.679; H 0.334 -1.886 3.271; H 1.467 -0.534 3.555; C 0.204 -2.197 -2.480; O 0.249 -1.238 -1.473; H -0.732 -2.785 -2.430; H 0.254 -1.726 -3.478; H 1.051 -2.901 -2.392", "run_times": ["ωB97X-D3(BJ) relaxations of a neutral species, with its vibrations, and its single points in four functionals and with spin–orbit coupling, and its ions at that structure, its Hartree–Fock orbitals and its dipole in small fields, in PySCF (37 atoms): 2,641 s on 32 vCPUs (AMD EPYC).", "ωB97X-D3(BJ) single points of a neutral and its cation, with the neutral's Hartree–Fock orbitals and G0W0 levels, in PySCF (37 atoms): 508 s on 32 vCPUs (Intel Xeon)."]}